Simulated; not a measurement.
{"formula": "BaCuGa2", "space_group": "Cmcm", "property": "barrier to an atom's migration", "of": {"atom": "Ba", "mechanism": "vacancy", "path": "the easiest"}, "method": {"name": "r²SCAN in a supercell, on paths from nudged elastic bands in the learned potential PET-MAD", "program": "The DFT code, with UPET 0.3.1 and ASE 3.30 for the paths", "known_error": "For vacancies in eight pure metals in our tests, plain r²SCAN missed measured barriers by 0.12 eV on average."}, "notes": ["The barrier is the least energy, above the lowest form of one isolated vacancy, at which the hops that were found join into an endless path. The energy to make the vacancy, its binding to other defects, and zero-point motion are left out.", "The supercell has 48 atoms and repeats every 11.3 Å, with the crystal's lattice held. The vacancy is neutral, since the crystal is a metal.", "The potential's own figures and the size corrections come from structures that the learned potential PET-MAD relaxed and DFT didn't. The potential was trained on r²SCAN.", "Only hops between Ba's own sites were tried, though in an alloy a path through another element's may be lower.", "Each energy has its own size correction, for the strain between the defect and its periodic copies, which the potential finds in a cell of 288 atoms.", "The search follows a limited number of forms and hops, and can miss a lower path.", "Fixed settings of the search for hops, unless a run says otherwise: BFGS relaxes the defect's forms to 0.015 eV/Å or for 150 steps, whichever comes first. Each hop is first relaxed halfway along, in up to 5 of the roomiest ways past the atoms in between. Only hops that may bear on a barrier, and a few more, get a band, by one of those ways. Another way gets one only if its middle lies below that band's top, so a lower way can be missed. A band starts with 5 to 9 images between its ends, and has springs of 1 eV/Å² and the improved tangent. FIRE moves it to 0.3 eV/Å or for 25 steps, and then, with its top image climbing and looser limits for the others, to 0.04 eV/Å or for 80 steps. A band that passes a resting place is split there. A top image that hasn't settled is then moved on its own, by BFGS. A hop is given up if its ends relax to other places, if over 0.12 eV/Å is left on its top image, or if an atom jumps over 2.2 Å between images. In a larger cell BFGS relaxes each form and saddle to 0.01 eV/Å or for 110 steps, with a saddle kept from moving along its unstable mode, or along its band if none is found. It counts as lost there if its fastest atom's distance to one of its 4 nearest neighbours changes by over 0.3 Å. Any band still running 120 minutes into the search is stopped, and so is any relaxation at 180 minutes.", "Fixed settings of the denser bands in PET-MAD: up to 12 hops that still have no saddle, and may decide the easiest path or the barrier that was asked for, get such bands from two starts, and keep the lower. Those have 7 to 35 images between their ends, whatever number the run has set, and springs of 5 eV/Å². FIRE moves them whole for up to 250 steps, and only then do their top images climb, by BFGS. They are given up 220 minutes into the search, and in this potential the search's other two limits on time are 180 minutes longer than usual.", "Fixed settings of DFT's correction of a hop: it takes up to 10 quasi-Newton steps, which start from the potential's force constants and move no atom over 0.2 Å. They end once the next is predicted to change the energy by under 0.02 eV, or 0.06 after the last that is allowed, and that change is added. A saddle whose first forces reach 0.15 eV/Å (rms) is also tested by a step off it, if any step is left."], "structure": {"cell": {"a": 4.133, "b": 12.344, "c": 7.159}, "sites": [["Ba", "4c", 0, 0.0421, 0.25], ["Cu", "4c", 0, 0.767, 0.25], ["Ga", "8f", 0, 0.3172, 0.0647]], "relaxed_in": "r²SCAN", "starting_structure": "a calculated one from the Alexandria database"}, "values": {"barrier_eV": 0.24, "path_crosses_the_crystal": "along c", "hops_calculated_in_DFT": [{"between": "two Ba sites", "length_Å": 3.73, "direction": "in the bc plane", "saddle_above_the_lowest_form_eV": 0.24}], "neighbours_of_the_moving_atom": {"at_the_limiting_saddle": "4 Ga at 3.28 Å and 2 Cu at 3.42 Å", "nearest_other_atom_there": "Ga at 3.92 Å", "nearest_Ga_there_had_they_not_moved": "3.09 Å", "nearest_Ga_when_it_is_on_its_lattice_site": "10 at 3.52 to 3.71 Å"}, "size_correction_in_the_barrier_eV": -0.02, "by_the_learned_potential_alone": {"barrier_eV": 0.31, "energies_along_the_limiting_hop_without_size_correction_eV": [0.0, 0.08, 0.23, 0.33, 0.21, 0.08, 0.0], "limiting_hop_bows_by_Å": 0.0}}, "ground_state": {"method": "r²SCAN", "program": "dft", "energy_above_hull_meV_per_atom": 23, "magnetic_order": "none"}, "notes_on_the_results": {"notes": ["On the potential's vacancy and saddle, r²SCAN found forces of 0.06 eV/Å (rms). Relaxing them in r²SCAN moved atoms by up to 0.06 Å. That took 1 step for the vacancy and 1 step for the saddle.", "Of 3 candidate hops, the potential has a finished band for 2. With no correction for the cell's size, it has the limiting hop's top at 0.33 eV. The lowest hop that this calculation left to the potential is one of 4.13 Å along a, with its top at 1.16 eV. Those with no finished band include one of 5.57 Å, whose roughly relaxed middle lies at 3.29 eV.", "By the potential alone, on structures that it relaxed and with its size corrections, joining hops into one network in the ac plane takes 0.83 eV more than its own easiest path.", "No barrier is given for all three directions, since Ba's sites don't join up in all three directions by hops of up to 6.3 Å, the longest that the search follows.", "In the supercell the potential has 0.33 eV for the saddle that limits its own easiest path, and on the same structures, with no atom moved, a second potential, PET-OMat, has 0.34 eV."]}, "run_times": {"this_property": ["The learned potential PET-MAD, relaxations and nudged elastic bands for a vacancy's hops, then single points of the smaller cell in PET-OMat (47 atoms, at least 2 paths, minima and saddles relaxed again with 287 atoms): 48 s on 16 vCPUs (Intel Xeon).", "The learned potential PET-MAD, finite-difference Hessian to precondition DFT's steps, 2 runs (47 atoms): 30 to 32 s each on 4 vCPUs (AMD EPYC).", "r²SCAN single point, 4 runs (47 atoms, 72 k-points): 58 to 81 s each on 16 vCPUs (AMD EPYC), summing to 4.6 min.", "Together these used 90 vCPU-minutes."]}}